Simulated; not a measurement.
{"formula": "Cu2Mn3O8", "space_group": "C2", "property": "magnetic ordering temperature, exchange couplings and magnons", "method": {"name": "r²SCAN linear response, with a classical Monte Carlo", "program": "The DFT code and UppASD 6.0.2"}, "notes": ["The spins are turned slightly, with all the electrons free to relax, and the energy is mapped on E = −Σ J e·e over pairs of unit vectors, so a positive J favours parallel spins.", "In a ferrimagnet the Curie–Weiss temperature describes only the susceptibility far above the transition, and says little about the transition itself.", "The response leaves out the U with which the crystal was relaxed.", "The Curie–Weiss temperature is much rougher than an ordering temperature, and can have the wrong sign where couplings compete.", "A coupling's neighbours are the number of such pairs that an atom of its first site has, on average.", "An element's sites are numbered as they come in the structure.", "The remaining notes are on the crystal's structure and ground state.", "In our tests on ten oxides and oxychlorides of divalent Cu, the gap in r²SCAN with a U missed measured ones by 0.4 eV on average, and was from 1.0 too narrow to 0.4 too wide.", "r²SCAN+U can choose the wrong magnetic order, or give one to a crystal that really has none.", "Where Cu is beyond divalent, the gap and the moments can be false: r²SCAN with a U gave both to LaCuO₃, whose films are paramagnetic metals (Wang et al., arXiv:2504.07369, 2025).", "With a U, an order of the d orbitals can distort a crystal far more than it really does."], "caution": "The crystal's structure or ground state is in some doubt; see the notes after the results.", "values": {"curie_temperature_K": 173, "mean_field_temperature_K": 254, "curie_weiss_temperature_K": -57, "model_keeps_the_order": true, "magnon_bandwidth_meV": 167, "spin_wave_stiffness_meV_Å2": 125, "exchange_stiffness_pJ_per_m": 2.7, "mean_spins_with_what_they_induce_μB": {"Cu": 0.88, "Mn3": 2.93, "Mn1": 2.89, "Mn2": 2.94}, "chief_couplings": [{"pair": "Mn1–Mn2", "distance_Å": 2.75, "neighbours": 1, "spins": "parallel", "J_meV": -2.3}, {"pair": "Mn1–Mn2", "distance_Å": 2.98, "neighbours": 1, "spins": "parallel", "J_meV": 8.2}, {"pair": "Mn3–Mn2", "distance_Å": 2.82, "neighbours": 2, "spins": "parallel", "J_meV": 1.7}, {"pair": "Mn3–Mn1", "distance_Å": 2.84, "neighbours": 2, "spins": "parallel", "J_meV": 3.2}, {"pair": "Cu–Mn2", "distance_Å": 2.94, "neighbours": 1, "spins": "opposed", "J_meV": -3.9}, {"pair": "Cu–Mn2", "distance_Å": 3.56, "neighbours": 1, "spins": "opposed", "J_meV": -11.4}, {"pair": "Cu–Mn3", "distance_Å": 3.14, "neighbours": 1, "spins": "opposed", "J_meV": -7.4}, {"pair": "Cu–Mn3", "distance_Å": 3.31, "neighbours": 1, "spins": "opposed", "J_meV": -12.2}, {"pair": "Cu–Mn3", "distance_Å": 4.09, "neighbours": 1, "spins": "opposed", "J_meV": 3.1}, {"pair": "Cu–Mn1", "distance_Å": 3.26, "neighbours": 1, "spins": "opposed", "J_meV": -12.0}, {"pair": "Cu–Mn1", "distance_Å": 3.3, "neighbours": 1, "spins": "opposed", "J_meV": -6.4}, {"pair": "Cu–Mn1", "distance_Å": 3.51, "neighbours": 1, "spins": "opposed", "J_meV": -15.9}]}, "structure": {"cell": {"a": 10.034, "b": 5.726, "c": 4.808, "beta": 107.53}, "sites": [["Cu", "4c", 0.2254, 0, 0.6786], ["Mn", "2a", 0, 0.1744, 0], ["Mn", "2a", 0, 0.694, 0], ["Mn", "2b", 0, 0.4382, 0.5], ["O", "4c", 0.1038, 0.4362, 0.9017], ["O", "4c", 0.1062, 0.9362, 0.9193], ["O", "4c", 0.1109, 0.2122, 0.3897], ["O", "4c", 0.1145, 0.6625, 0.391]], "relaxed_in": "r²SCAN+U (U = 3 eV on Cu and 1.7 eV on Mn)", "starting_structure": "a calculated one from the Alexandria database"}, "ground_state": {"method": "r²SCAN+U", "program": "dft", "energy_above_hull_meV_per_atom": 32, "magnetic_order": "ferrimagnetic"}, "notes_on_the_results": {"notes": ["In this calculation it is an insulator.", "All of one atom's couplings add up to: Cu +70.1, Mn3 +48.9, Mn1 +81.6, Mn2 +40.5 meV. In such a sum each counts as positive where it favours this order. The model fades them out between 7 and 14 Å, and each sum is of the faded ones, though the chief couplings are given whole. In the model, parallel spins lie 54 meV per spin above this order, with the structure held.", "In the model this order is stable against every small turn, so no spiral, canting or other order lies lower.", "The magnons are from linear spin-wave theory without anisotropy. Their stiffness is the geometric mean of three principal values that run from 94 to 210 meV Å².", "The response is on a k-mesh of 224 points, with a smearing of 0.05 eV.", "With the same couplings, quantum spins that all had one S would have mean-field and Curie–Weiss temperatures (S + 1)/S times as large as these classical ones. But the model's moments differ in size, and if the real spins do too, no such factor holds.", "For Cr, Mn, Fe and Ni, r²SCAN's couplings are usually too strong (judging by Alaei et al., arXiv:2504.15764). Classical spins order too low, which partly hides that in the temperature.", "On Cu, r²SCAN's magnons are probably too high, as Sr₂CuO₂Cl₂'s are by nearly half.", "The remaining notes are on the crystal's structure and ground state.", "The crystal's relaxation moved far from the starting structure.", "The crystal's relaxation began in space group C2/m with 13 atoms in the primitive cell, and didn't keep that symmetry.", "Another structure of this formula, a measured one (COD 2106773) in space group C2/m, lies 27 meV per atom below the crystal."]}, "run_times": {"this_property": ["r²SCAN single point (13 atoms, 120 k-points, spin-polarised, light settings): 47 s on 4 vCPUs (AMD EPYC).", "r²SCAN single point with exchange couplings (13 atoms, 224 k-points, spin-polarised): 6.7 min on 16 vCPUs (Intel Xeon).", "UppASD, classical Heisenberg Monte Carlo temperature scan with the model's ground state and spin waves (5 spins and 1,064 couplings per cell, supercells of some thousands of spins): 2.5 min on 2 vCPUs (AMD EPYC).", "Together these used 1.9 vCPU-hours."]}}